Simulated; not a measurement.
{"film": "amorphous In–Zn oxide (In:Zn = 2:1)", "defect": "an oxygen vacancy", "method": "Plane-wave PAW DFT in VASP 6.6.1, with the potentials In_d, Ga_d_GW, Zn, O and H, at 450 eV, in a periodic amorphous cell of about 72 metal atoms, made self-consistent at the one k-point (¼, ¼, ¼). Each run begins with a rough one in PBEsol, which in a charged cell gives a BRMIX warning, as it starts from neutral atoms. Every run is a single point at a structure that r²SCAN relaxed in our DFT code, in a cell that a learned potential had quenched. A defect's structure is a minimum from a search about one site. It needn't be the lowest there, nor its charge the stable one. The cell has one defect for about 100 O, and a uniform background cancels any charge. Its O are matched to the perfect film's by the least movement, which also names any vacant site, and a distance from the defect is from the nearest of that site and its H. r²SCAN and LAK are meta-GGAs, and HSE06 is a screened hybrid. A quadrupole coupling, as NMR sees it, is C_Q = eQV_zz/h, where V_zz is the largest principal value in size of the electric field gradient at the nucleus, with the atoms at rest and no spin. η is that tensor's asymmetry, from 0 to 1, and near 1 the sign of C_Q means little. Q is 2.85783 for ²H, −25.58 for ¹⁷O, 772 for ¹¹⁵In, 107 for ⁷¹Ga and 122 for ⁶⁷Zn, in mb (Pyykkö, Mol. Phys. 116, 1328, 2018), the last good to 8%. The cores are frozen, so their polarisation is left out. The atoms described are any H, any hydroxyl's O, the nearest metal to any H on metal and, where electrons are trapped, the nearby metal or pair of metals whose spheres gain most s electrons in r²SCAN. Beside an H, those must also match the metals that hold the electrons in our DFT code. If that leaves no O or no metal, the most changed one is added, which is that within 4 Å whose 1s level the defect moves most, up or down. In, Ga and Zn count as bonded to O within 2.65, 2.35 and 2.5 Å, and to H within 2.45, 2.2 and 2.25, and H to O within 1.3.", "film's_making": "The film is modelled by 8 cubic, periodic and stoichiometric cells of 168 atoms, with no surface and no hydrogen of their own. A learned potential cooled each from a melt, at 30 K/ps from 1,900 to 700 K, at no pressure. Most compositions were cooled more slowly, but those like this one then tend to crystallise. r²SCAN relaxed the cells to zero pressure, though a cube keeps a shear stress of about 1 GPa, and aged them: it put a vacancy (neutral, and +2) or a proton at each O, or a hydride beside each metal atom, relaxed, undid that and relaxed again, and kept any form that was over 0.04 eV lower with no O–O or metal–metal bond. A wider search can still find lower ones. A sputtered or ALD film isn't made so, and its structure may differ.", "known_errors": "Against PySCF's r²SCAN with all electrons in 11 small molecules, the gradients at In, Ga and Zn were on average 10 to 12% too small with the usual potentials, and 2 to 4% with semicore ones, which free the next s and p shells. With either they were about 4% too small at O, and 3% too large at H. In four cells of amorphous InGaZnO₄, semicore potentials raised In's by 10%, Ga's by 9% and Zn's by 4%. No value here is corrected for that. In five defects' cells with the usual potentials, a cutoff of 600 eV or four k-points moved an element's in r²SCAN by under 1% on average. No larger cell was tried, and no second code has repeated a film.", "lab_check": "Against seven measured couplings of Zn, Ga and O in crystalline oxides and hydroxides, r²SCAN's median miss was 20%, which misses our bar of 15%, LAK's 20% and HSE06's 18%. r²SCAN's were 20 to 26% too small at three Ga, 43% at the one Zn, and up to 17% too large at three O. With semicore potentials, which we tried afterwards, its median miss was 18%. We found none at In or H, or in a film.", "series": "Quadrupole couplings: oxygen vacancies in amorphous In–Zn oxide (In:Zn = 2:1)", "cell": {"name": "cell 8, site 97", "atoms_with_no_defect": "In48 Zn24 O96", "side_Å": 13.08, "film's_density_g/cm³": 6.48}, "charge": "+2", "metals_about_the_vacant_site_in_the_perfect_film": "In3", "atoms_within_4_Å_of_the_defect_or_described_below,_by_their_numbers_in_this_cell,_xyz_in_Å": "the vacant site: 0.00 0.00 0.00; In 25: -0.50 1.39 1.37; In 32: 1.38 -1.08 -1.50; O 110: -0.58 -0.43 2.55; O 159: -2.36 1.54 0.52; O 163: -0.37 -1.44 -2.46; O 100: 1.52 0.88 -2.31; O 92: 0.45 -2.85 -0.39; O 145: 2.80 -1.12 0.04; O 120: 0.31 2.99 0.17; O 98: 1.55 1.39 2.30; Zn 49: 1.59 2.57 -1.38; In 29: -1.15 -2.90 1.17; O 102: -2.67 -0.05 -2.03; O 164: -2.87 -1.79 0.61; In 36: 3.27 0.49 1.32; Zn 65: -3.43 0.03 1.17; O 74: 2.93 2.23 0.12; Zn 66: -2.93 -1.99 -1.33; Zn 70: -1.33 -0.27 -3.53; O 133: 0.50 -3.17 2.38", "about_this_form": ["This form is a minimum in r²SCAN, but not in HSE06. Relaxing it in HSE06 in our DFT code led to another structure, with a move of 0.8 Å and a formation energy about 0.1 eV lower. All values here, HSE06's included, are at r²SCAN's structure.", "The film doesn't go back once this defect is undone, so its changes include a lasting rearrangement."], "nuclei": [{"nucleus": "¹⁷O of atom 102", "is": "the most changed O within 4 Å", "neighbours_(and_how_many_O_each_metal_has)": "Zn at 2.03 Å (4 O), Zn at 2.08 Å (4 O), In at 2.09 Å (5 O), In at 2.17 Å (5 O)", "from_the_defect_Å": 3.36, "in_the_perfect_film": "Zn at 1.98 Å (4 O), In at 2.11 Å (5 O), Zn at 2.14 Å (4 O), In at 2.19 Å (5 O)", "moved_from_there_Å": 0.1, "in_the_perfect_film_in_r²SCAN": {"C_Q_MHz": -2.3, "η": 0.38}, "C_Q_MHz": {"r²SCAN": -2.63, "LAK": -2.54, "HSE06": -2.73}, "η": {"r²SCAN": 0.61, "LAK": 0.63, "HSE06": 0.59}}, {"nucleus": "¹¹⁵In of atom 32", "is": "the most changed metal within 4 Å", "neighbours": "O at 2.03, 2.09, 2.13, 2.29 and 2.35 Å; nearest metal In at 3.13 Å", "from_the_defect_Å": 2.31, "in_the_perfect_film": "O at 2.05, 2.05, 2.06, 2.18 and 2.34 Å; nearest metal Zn at 3.27 Å", "moved_from_there_Å": 0.5, "in_the_perfect_film_in_r²SCAN": {"C_Q_MHz": -247, "η": 0.67}, "C_Q_MHz": {"r²SCAN": 418, "LAK": 412, "HSE06": 443}, "η": {"r²SCAN": 0.66, "LAK": 0.66, "HSE06": 0.64}}], "other_atoms_within_4_Å": {"columns": "the atom (and its neighbours), its distance from the defect in Å, C_Q in MHz in the perfect film in r²SCAN, the same here in r²SCAN, LAK and HSE06, and η here in r²SCAN", "rows": ["In 25 (5 O, was 6 O) 2.02 143 337 332 360 0.28", "O 110 (In3, was In4) 2.65 3.60 4.99 4.72 5.19 0.57", "O 159 (In2Zn, was In3Zn) 2.86 2.57 3.46 3.07 3.73 0.96", "O 163 (In2Zn, was In2Zn2) 2.88 3.21 4.77 4.37 5.02 0.15", "O 100 (InZn2, was In2Zn2) 2.91 1.94 4.55 4.10 4.82 0.62", "O 92 (In4) 2.91 2.93 2.26 1.99 2.46 0.48", "O 145 (In3) 3.01 5.18 4.51 4.16 4.78 0.44", "O 120 (In2Zn2) 3.02 -2.49 -2.29 -2.09 -2.44 0.76", "O 98 (In4) 3.10 2.71 -2.02 -1.88 -2.19 0.78", "Zn 49 (4 O) 3.32 -23.2 -16.7 -17.0 -17.5 0.58", "In 29 (5 O) 3.33 -153 -204 -203 -216 0.17", "O 164 (InZn3) 3.44 2.19 -2.89 -2.77 -3.00 0.63", "In 36 (5 O) 3.56 -219 125 123 131 0.78", "Zn 65 (4 O) 3.62 10.4 -5.9 -5.9 -6.2 0.76", "O 74 (In3Zn) 3.69 -2.28 -2.25 -2.07 -2.42 0.02", "Zn 66 (4 O) 3.78 22.9 15.7 16.0 15.9 0.46", "Zn 70 (4 O) 3.78 21.0 -25.2 -25.4 -26.5 0.73", "O 133 (In3) 3.99 5.90 4.95 4.55 5.26 0.39"]}, "run_times": ["r²SCAN ground state, with core levels and field gradients, in VASP, 2 runs (167 to 168 atoms): 753 to 950 s each on 16 vCPUs (AMD EPYC).", "LAK ground state, with core levels and field gradients, in VASP (167 atoms): 728 s on 16 vCPUs (Intel Xeon).", "HSE06 ground state, with core levels and field gradients, in VASP (167 atoms): 2,621 s on 16 vCPUs (AMD EPYC)."]}